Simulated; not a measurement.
{"formula": "TlCdBr3", "space_group": "Pnma", "property": "surface energy and band edges", "of": {"face": "(1 0 2)", "termination": "Tl, with Br at 0.41 Å beneath it as cut"}, "method": {"name": "r²SCAN+rVV10 on a slab, with HSE06 for the band edges that are marked so", "program": "dft", "known_error": "In our tests on ten faces, ionisation energies were on average 0.4 eV off in HSE06 and 0.8 in r²SCAN, and up to 1.1 and 1.7 too low (MgO), and seven faces' affinities 0.3 and 0.4 eV off on average, and up to 0.9 and 1.2; the surface energy is untested."}, "notes": ["The band edges are the crystal's own, and leave out the face's states in the gap.", "The cut breaks 10.1 Tl–Br (3.38 to 3.46 Å) and 2.0 Cd–Br (2.82 Å) bonds per nm², besides 4.0 Tl–Br (3.95 Å) contacts, for the two new faces together.", "The slab is bare and stoichiometric. A learned potential (PET-OMat) chose its cut and starting positions, from which r²SCAN+rVV10 relaxed it, with its middle held. A reconstruction may have been missed.", "The remaining notes are on the crystal's structure and ground state.", "Without spin–orbit coupling, the gap in r²SCAN+rVV10 of a halide of Tl or Pb is typically about 10% too narrow.", "With spin–orbit coupling a gap in r²SCAN+rVV10 is usually too narrow, so it needn't be nearer the real one than the gap without."], "structure": {"cell": {"a": 9.331, "b": 4.115, "c": 15.331}, "sites": [["Tl", "4c", 0.0666, 0.25, 0.1758], ["Cd", "4c", 0.3333, 0.25, 0.9431], ["Br", "4c", 0.2093, 0.25, 0.7856], ["Br", "4c", 0.3361, 0.25, 0.5067], ["Br", "4c", 0.4744, 0.25, 0.1056]], "relaxed_in": "r²SCAN+rVV10", "starting_structure": "a measured one from the Crystallography Open Database", "slab": {"atoms": 60, "thickness_A": 17.8, "surface_cell": {"a": 4.12, "b": 24.15, "gamma": 90.0}}}, "values": {"surface_energy_J_per_m2": 0.28, "ionisation_energy_eV": 6.25, "electron_affinity_eV": 3.13, "ionisation_energy_hse06_eV": 6.49, "electron_affinity_hse06_eV": 2.9, "gap_at_face_eV": 2.67, "filled_surface_states_above_valence_top_eV": 0.16, "empty_surface_states_below_conduction_bottom_eV": 0.29, "tensile_surface_stress_averaged_over_directions_N_per_m": 0.2, "outer_atoms_move_out_from_slab_middle_A": {"Tl": -0.33}}, "ground_state": {"method": "r²SCAN+rVV10", "program": "dft", "energy_above_hull_meV_per_atom": 0, "magnetic_order": "none"}, "notes_on_the_results": {"notes": ["The values leave out spin–orbit coupling, which takes the crystal's gap from 3.12 to 2.84 eV, and can move both band edges."]}, "run_times": {"this_property": ["The learned potential PET-OMat, first guess at the structure, which DFT may not use (20 atoms): 9 s on 4 vCPUs (Intel Xeon).", "The learned potential PET-OMat, screening and relaxations of candidate slabs, 3 runs (at most 128 atoms): from 58 s (1 face) to 8.1 min (14 faces) on 16 vCPUs, summing to 11 min.", "r²SCAN+rVV10 relaxation in a fixed cell, 8 runs (cell with vacuum): from 12 s (20 atoms, 8 k-points, 5 steps) to 53 s (60 atoms, 4 k-points, 7 steps) on 16 vCPUs, summing to 4.4 min.", "r²SCAN+rVV10 single point, 5 runs (20 atoms): from 20 s (25 k-points) to 43 s (15 k-points, cell with vacuum) on 4 vCPUs (Intel Xeon), summing to 2.4 min.", "r²SCAN+rVV10 single point, 10 runs (cell with vacuum): from 7 s (40 atoms, 3 k-points) to 2.2 min (60 atoms, 10 k-points) on 16 vCPUs, summing to 5.0 min.", "r²SCAN+rVV10 single point with band energies, 4 runs (cell with vacuum): from 31 s (40 atoms, 15 k-points, bands at 21 k-points) to 98 s (60 atoms, 10 k-points, bands at 21 k-points) on 16 vCPUs (AMD EPYC), summing to 4.2 min.", "r²SCAN+rVV10 single point with band energies, 2 runs (20 atoms, bands at 1 k-point): 16 s (12 k-points) and 18 s (20 k-points) on 4 vCPUs (Intel Xeon).", "HSE06 single point with band energies (20 atoms, 12 k-points, bands at 3 k-points): 33 s on 32 vCPUs (Intel Xeon).", "HSE06 single point, 4 runs (cell with vacuum): from 22 s (20 atoms, 6 k-points) to 92 s (40 atoms, 3 k-points) on 16 vCPUs, summing to 3.6 min.", "Together these used 8.0 vCPU-hours.", "These runs were for 4 cuts of its faces together."]}}